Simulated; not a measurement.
{"formula": "FrTl2In", "space_group": "P2_1/m", "property": "band gap", "method": {"name": "HSE06, without phonons or spin–orbit coupling", "program": "dft", "known_error": "In our tests HSE06 closed several narrow gaps, of up to 0.3 eV, and an optical one of 0.75 eV. A zero can also be false where the real crystal has a lower symmetry."}, "notes": ["The remaining notes are on the crystal's structure and ground state.", "Nearly all the compounds of Fr from which the hull is built are copies of like elements' compounds, so a missing competing phase is likelier than usual."], "structure": {"cell": {"a": 6.982, "b": 5.038, "c": 9.4, "beta": 111.23}, "sites": [["Fr", "2e", 0.2053, 0.25, 0.4171], ["Tl", "2e", 0.1419, 0.25, 0.8952], ["Tl", "2e", 0.5973, 0.25, 0.2071], ["In", "2e", 0.6856, 0.25, 0.8942]], "relaxed_in": "r²SCAN", "starting_structure": "a guess, made by putting other elements into another crystal's structure, with its cell estimated from like compounds, by learned potentials and a fit to DFT's volumes"}, "values": {"band_gap_eV": 0.0, "band_gap_with_spin_orbit_eV": null}, "ground_state": {"method": "r²SCAN", "program": "dft", "energy_above_hull_meV_per_atom": 28, "band_gap_eV": 0.0, "band_gap_with_spin_orbit_eV": 0.0, "magnetic_order": "none"}, "notes_on_the_results": {"notes": ["HSE06 with spin–orbit coupling wasn't run, since so plain a metal would have no gap with it either."]}, "run_times": {"this_property": ["HSE06 single point with band energies (8 atoms, 50 k-points, bands at 13 k-points): 33 s on 32 vCPUs (Intel Xeon)."]}}